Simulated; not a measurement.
{"formula": "La6Pd5Ag", "space_group": "Immm", "property": "optical response and colour of a metal", "method": {"name": "r²SCAN", "program": "dft", "known_error": "In our tests on 21 metals, its reflectance near 633 nm missed the measured one by 4 percentage points in the median, but by 19 to 28 in copper, TiN and AuAl₂, and in an earlier test by 38 in VN."}, "notes": ["The spectrum is that of independent particles, without local fields or spin–orbit coupling. The free electrons' damping isn't calculated, but taken as 0.1 eV. The transitions between bands are smeared by 0.1 eV, and their lifetimes, which would smooth peaks and dips, are left out.", "A reflectance is a flat surface's at normal incidence, and the colour is that of its mirror reflection in daylight. They and ε are means over polarisations. The film is free-standing and has that mean ε, and the sunlight is AM1.5G. The sphere is far smaller than the wavelength, and a value for a range is a mean over photon energy.", "r²SCAN misplaces the f levels of La, so the transitions from or to them are unreliable.", "The lowest plasmon is taken as the first energy at which ε₁ rises through zero with an ε₂ under 2, or under 5 if that zero is sharp. The strongest peak of energy loss can lie far higher. Over 8 eV ε₁ often grazes zero, so the plasmon can be many eV wide, and another zero could have counted. Its energy hasn't been tested against measurement."], "structure": {"cell": {"a": 5.194, "b": 7.404, "c": 15.666}, "sites": [["La", "4g", 0, 0.2407, 0], ["La", "8l", 0, 0.2544, 0.3272], ["Pd", "2b", 0, 0.5, 0.5], ["Pd", "4i", 0, 0, 0.1654], ["Pd", "4j", 0.5, 0, 0.347], ["Ag", "2c", 0.5, 0.5, 0]], "relaxed_in": "r²SCAN", "starting_structure": "a calculated one from the Alexandria database"}, "values": {"unscreened_plasma_energy_of_free_electrons_eV": 4.62, "least_unscreened_plasma_energy_over_polarisations_eV": 4.19, "polarisation_of_plasmon_and_onset": "along b", "lowest_plasmon_eV": 10.61, "interband_onset_eV": null, "reflectance_percent": {"450 nm": 49, "550 nm": 53, "633 nm": 47, "650 nm": 46}, "permittivity_at_633_nm": {"ε1": 6.5, "ε2": 18}, "interband_ε2": {"0.5 eV": 31, "0.75 eV": 13, "1 eV": 8.7, "1.25 eV": 6.9, "1.5 eV": 7.1, "2 eV": 18, "3 eV": 8.5, "5 eV": 8.7}, "colour_CIELAB": {"L*": 78, "a*": -8, "b*": 3, "C*": 8}, "sunlight_absorbed_by_an_opaque_piece_percent": 45, "daylight_through_a_10_nm_film_percent": 23, "width_of_hyperbolic_range_eV": 0.0, "absorption_of_a_small_sphere_in_water_um2_per_um3": {"400 to 700 nm": 19, "700 to 1350 nm": 10}, "mean_interband_ε2_from_800_to_2500_nm": 11}, "ground_state": {"method": "r²SCAN", "program": "dft", "energy_above_hull_meV_per_atom": 69, "magnetic_order": "none"}, "notes_on_the_results": {"notes": ["The free electrons' plasma energy is 4.62 eV (4.8 along a, 4.9 along b and 4.2 along c). The plasmon is given for light polarised along b, where the crystal conducts best. That polarisation's ε₁ first rises through zero at 1.44 eV, but with an ε₂ of 7.4 that is too damped to count as a plasmon. The lowest zero that is sharp, or has little loss, is the plasmon at 10.61 eV.", "Up to 8 eV, the mean ε₂ of the transitions between bands has local peaks of 20 at 2.2 eV and 12 at 4.5 eV. For light polarised along b, the ε₂ of the transitions between bands is already over 1 at 0.3 eV, the lowest energy that is looked at, so no onset is given. A clear window, in which it stays under 1 just above the plasmon, is looked for only where the plasmon lies under 5 eV.", "Between 0.5 and 5 eV, a small sphere of it in water absorbs with its most prominent peak at 1.36 eV, where its cross-section for each volume is 20 μm² per μm³ and ε is −3.8 + 7.2i for the polarisation that absorbs most. By 5 eV that cross-section has risen further, to 59. The sphere's plasmon needs ε₁ near −3.5 and a small ε₂.", "From 3.10 eV to 3.17 eV, ε₁ is negative for one polarisation and positive for another. But to count as hyperbolic it has to be larger in size than ε₂ in both, and no such range is 0.05 eV wide. Within that stretch it comes nearest at 3.13 eV, where ε is 0.13 + 8.7i along a, 0.11 + 8.7i along b and −0.11 + 8.5i along c."]}, "run_times": {"this_property": ["r²SCAN single point with independent-particle optics (12 atoms, 192 k-points, 96-point k-mesh for the optics, 271 bands, k·p interpolation between the k-points): 6.5 min on 4 vCPUs (Intel Xeon)."]}}